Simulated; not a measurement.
{"formula": "IrWTe4", "space_group": "Cm", "property": "one free layer's structure and bands, and the energy to peel it off the crystal", "method": {"name": "r²SCAN+rVV10, with HSE06 for the gap that is marked so", "program": "dft", "known_error": "Layers with moments or a Hubbard U are all but untested against measurement, and in our tests of r²SCAN+rVV10 on others its exfoliation energies lay within the wide scatter of measurements for three crystals and 35% under the one measurement for a fourth, the gaps of 11 monolayers were on average a fifth narrower than tunnelling spectra give on a substrate (which itself narrows them), and the ionisation energies of three dichalcogenides were within 0.15 eV of the usual values on a substrate, so that with the narrow gaps their affinities came out 0.4 to 0.6 eV too large, while wide-gap BN's ionisation energy was 1.5 eV too small. Those tests were all without HSE06."}, "notes": ["The gap is called direct or indirect in the zone of the layer's magnetic cell.", "X lies along the layer's a, and Y along its b.", "The layer is polar, so its ionisation energies and affinities are for its lower face and then its upper one, by the heights in its structure.", "The layer's other figures leave out spin–orbit coupling.", "The free layer keeps the order of spins that it has within the crystal, and no other was tried.", "The shortest contact between the crystal's layers is Te–Te.", "The layer was relaxed with about 14 Å of vacuum between its images, keeping its symmetry, and wasn't tested for distortions or unstable vibrations. Its cell is converged to about 0.3% by its stress, with any steps made between relaxations in fixed cells.", "The space group and the ground state are the bulk crystal's, as are the sizes of the errors in the later notes, though their warnings about the method hold for the layer too.", "The remaining notes are on the crystal's structure and ground state.", "The ground state's two gaps alone don't show whether spin–orbit coupling has inverted the bands.", "Without a U, the gap in r²SCAN+rVV10 of a compound with moments on an open d shell can be several times too narrow.", "With spin–orbit coupling a gap in r²SCAN+rVV10 is usually too narrow, unless the bands are inverted, so it needn't be nearer the real one than the gap without.", "The magnetic orders were compared without spin–orbit coupling, which is strong on W, and can change which is lowest.", "r²SCAN+rVV10 can choose the wrong magnetic order, or give one to a crystal that really has none."], "caution": "Some of these results are doubtful; see the notes after them.", "values": {"exfoliation_energy_meV_per_Å2": 22.8, "exfoliation_energy_meV_per_atom": 90, "layer_band_gap_eV": 0.56, "layer_gap_is_direct": false, "layer_least_direct_gap_eV": 0.74, "layer_valence_top_at": "Y", "layer_conduction_bottom_at": "Γ", "layer_band_gap_hse06_eV": 1.15, "layer_band_gap_with_spin_orbit_eV": 0.52, "layer_ionisation_energy_eV": [4.42, 4.49], "layer_electron_affinity_eV": [3.86, 3.93], "layer_step_in_vacuum_level_eV": 0.08, "layer_magnetic_order": "antiferromagnetic", "layer_thickness_between_outermost_nuclei_Å": 3.79, "layer_strain_when_freed_percent": {"least": -0.4, "greatest": 0.1}, "layer_spacing_in_the_crystal_Å": 6.73, "shortest_contact_between_layers_Å": 3.91}, "structure": {"free_layer": {"layer_group_in_its_standard_setting": "pm11", "cell": {"a": 6.227, "b": 7.557, "gamma": 90.0}, "columns": ["element", "x", "y", "height_Å", "moment_within_its_sphere_μB"], "atoms": [["Ir", 0.9995, 0.0, -0.07, 0.0], ["Ir", 0.9995, 0.5, -0.07, 0.0], ["W", 0.6121, 0.25, 0.034, -0.56], ["W", 0.6121, 0.75, 0.034, 0.56], ["Te", 0.889, 0.25, -1.893, 0.03], ["Te", 0.889, 0.75, -1.893, -0.03], ["Te", 0.38, 0.0, -1.421, 0.0], ["Te", 0.38, 0.5, -1.421, 0.0], ["Te", 0.2048, 0.25, 1.295, 0.0], ["Te", 0.2048, 0.75, 1.295, 0.0], ["Te", 0.7118, 0.0, 1.893, 0.0], ["Te", 0.7118, 0.5, 1.893, 0.0]], "relaxed_in": "r²SCAN+rVV10"}, "bulk_crystal": {"cell": {"a": 13.766, "b": 3.792, "c": 6.224, "beta": 102.04}, "sites": [["Ir", "2a", 0, 0, 0], ["W", "2a", 0.4932, 0, 0.6096], ["Te", "2a", 0.1003, 0, 0.4264], ["Te", "2a", 0.3988, 0, 0.1587], ["Te", "2a", 0.6356, 0, 0.9555], ["Te", "2a", 0.855, 0, 0.6436]], "relaxed_in": "r²SCAN+rVV10", "starting_structure": "a calculated one from the Alexandria database"}}, "ground_state": {"method": "r²SCAN+rVV10", "program": "dft", "energy_above_hull_meV_per_atom": 90, "magnetic_order": "antiferromagnetic"}, "notes_on_the_results": {"notes": ["Where the edges lie is less sure than the gap, since other valleys may come close.", "In HSE06, by the DFT code, at the same positions and without spin–orbit coupling or a dipole correction, the layer's gap is 1.15 eV. The crystal's gap in HSE06 is 0.67 eV.", "In the DFT code's r²SCAN+rVV10, with no dipole correction, the layer's gap is 0.52 eV with spin–orbit coupling and 0.56 eV without. The run with the coupling was started with the spins along the layer's normal.", "The cell given is the layer's magnetic one, with 2 times the area of its chemical cell.", "Another pattern of opposed spins may be lower in the crystal.", "The remaining notes are on the crystal's structure and ground state.", "Against the structure on which the magnetic orders were first compared, the lowest one's relaxation strains the crystal by up to 1.7%."]}, "run_times": {"this_property": ["r²SCAN+rVV10 single point, 11 runs (12 atoms, spin-polarised): from 11 s (20 k-points, cell with vacuum) to 29 s (120 k-points) on 16 vCPUs (AMD EPYC), summing to 3.5 min.", "r²SCAN+rVV10 relaxation in a fixed cell, 4 runs (12 atoms, 20 k-points, spin-polarised, cell with vacuum): from 18 s (5 steps) to 31 s (6 steps) on 16 vCPUs (AMD EPYC), summing to 99 s.", "r²SCAN+rVV10 single point with band energies, 7 runs (12 atoms, spin-polarised): from 21 s (18 k-points, bands at 13 k-points) to 74 s (20 k-points, bands at 81 k-points, cell with vacuum) on 16 vCPUs (AMD EPYC), summing to 5.8 min.", "HSE06 single point with band energies (12 atoms, 12 k-points, bands at 7 k-points, spin-polarised, cell with vacuum): 67 s on 32 vCPUs (AMD EPYC).", "HSE06 single point with band energies, 2 runs (12 atoms, 24 k-points, bands at 7 k-points, spin-polarised): 71 to 78 s each on 16 vCPUs (AMD EPYC).", "PBEsol+U single point, 6 runs (12 atoms, 8 k-points, spin-polarised): 8 to 12 s each on 4 vCPUs (AMD EPYC), summing to 53 s.", "PBEsol+U search for the lowest filling of the orbitals (12 atoms, 8 k-points, spin-polarised, light settings): 11 s on 4 vCPUs (AMD EPYC).", "r²SCAN+rVV10+SOC single point with band energies (12 atoms, 18 k-points, bands at 13 k-points): 60 s on 16 vCPUs (AMD EPYC).", "Together these used 4.5 vCPU-hours."]}}